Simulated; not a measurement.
{"formula": "Ti2VCu", "space_group": "P4/mmm", "property": "relaxed structure and formation energy", "method": {"name": "r²SCAN", "program": "dft", "known_error": "On magnetic metals in our tests, it missed measured formation enthalpies by 0.08 eV per atom and volumes by 2% on average. Its competing phases and elements may have used any of our builds. Put on one zero, their energies agreed within 0.13 meV per atom in nine of ten, but about one magnetic run in fifty ended in another state."}, "notes": ["A learned potential took the relaxation's first steps, and DFT finished it. No distortion of lower symmetry was looked for, except any that an order of spins or orbitals brings, so the crystal may be unstable against one.", "The hull is built from a list of measured and predicted phases of these elements, in the same method. Most of those were relaxed by a learned potential and then loosely by DFT, which in a few left the potential's cell as it was.", "In our tests the cohesive energies of 22 transition metals missed by 0.4 eV per atom on average, and a compound carries its elements' errors in proportion.", "The states at the Fermi level are averaged over about 0.1 eV.", "The formation energy is relative to ω-Ti (lower in r²SCAN than its usual form), bcc V and fcc Cu.", "Our list of phases has no other structure of this formula, so none was compared.", "A non-collinear magnetic order, of which none was calculated, may be lower.", "r²SCAN can give a metal moments that are too large, or that the real one lacks, and can choose the wrong order."], "caution": "Some of these results are doubtful; see the notes after them.", "structure": {"cell": {"a": 3.163, "c": 6.044}, "sites": [["Ti", "2g", 0, 0, 0.2573], ["V", "1c", 0.5, 0.5, 0], ["Cu", "1d", 0.5, 0.5, 0.5]], "relaxed_in": "r²SCAN", "before_relaxation": {"source": "a calculated one from the Alexandria database", "space_group": "P4/mmm", "cell": {"a": 3.098, "c": 6.198}, "sites": [["Ti", "2g", 0, 0, 0.2423], ["V", "1c", 0.5, 0.5, 0], ["Cu", "1d", 0.5, 0.5, 0.5]]}}, "values": {"formation_energy_eV_per_atom": -0.05, "energy_above_hull_meV_per_atom": 38, "cohesive_energy_eV_per_atom": 4.53, "band_gap_eV": 0.0, "states_at_fermi_level_per_eV_per_atom": 0.75, "unenhanced_sommerfeld_coefficient_mJ_per_K2_per_mol_of_atoms": 1.77, "density_g_per_cm3": 5.77, "volume_Å3_per_atom": 15.11, "magnetic_order": "ferrimagnetic", "kind_of_order_is_decided_in_this_method": false, "net_moment_μB_per_formula_unit": 0.93, "dimensions_of_bonding": 3, "is_polar": false, "nearest_neighbours_Å": {"Ti–Cu": 2.67, "Ti–V": 2.72}, "neighbours": {"Ti": "4 Cu at 2.67 Å, 4 V at 2.72 Å and 6 Ti (1 at 2.93, 1 at 3.11 and 4 at 3.16 Å)", "V": "8 Ti at 2.72 Å, 2 Cu at 3.02 Å and 4 V at 3.16 Å", "Cu": "8 Ti at 2.67 Å and 2 V at 3.02 Å"}, "shortest_distances_of_other_pairs_Å": {"Cu–Cu": 3.16}, "lowest_mixture_of_other_formulas": [{"formula": "Ti2Cu", "space_group": "I4/mmm", "share_of_atoms": 0.75, "formation_energy_eV_per_atom": -0.117, "structure_is_from": "the Materials Project"}, {"formula": "V", "share_of_atoms": 0.25}], "energy_above_that_mixture_meV_per_atom": 38}, "notes_on_the_results": {"notes": ["The magnetic order is undecided, since the lowest states are too close to rank with confidence.", "Against the structure on which the magnetic orders were first compared, the lowest one's relaxation strains the crystal by up to 1.3% and shifts atoms by up to 0.05 Å."]}, "run_times": {"relaxation_and_ground_state": ["The learned potential PET-OMat, first guess at the structure, which DFT may not use (4 atoms): 9 s on 4 vCPUs (AMD EPYC).", "r²SCAN single point, 14 runs: from 7 s (4 atoms, 144 k-points, spin-polarised) to 29 s (8 atoms, 400 k-points, spin-polarised, light settings) on 4 vCPUs, summing to 3.6 min.", "r²SCAN single point, 8 runs (spin-polarised): from 17 s (8 atoms, 720 k-points) to 89 s (16 atoms, 972 k-points) on 16 vCPUs (AMD EPYC), summing to 5.0 min.", "r²SCAN relaxation (4 atoms, 648 k-points, spin-polarised, 6 steps): 24 s on 4 vCPUs (AMD EPYC).", "r²SCAN relaxation, 6 runs (spin-polarised): from 9 s (8 atoms, 288 k-points, 5 steps) to 69 s (16 atoms, 144 k-points, 7 steps) on 16 vCPUs, summing to 2.9 min.", "r²SCAN single point with band energies (8 atoms, 1,944 k-points, bands at 186 k-points, spin-polarised): 33 s on 16 vCPUs (AMD EPYC).", "Together these used 2.5 vCPU-hours."]}}